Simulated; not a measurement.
{"formula": "YOF", "space_group": "P4/nmm", "property": "point defect", "of": {"defect": "Zr on Y's site"}, "method": {"name": "r²SCAN supercell at one k-point, searched from several starting structures in PBEsol, corrected for its size, and set against HSE06's band edges", "program": "VASP 6.6.1, with our DFT code for the band edges and the permittivity, and pydefect 0.10.1 for the correction", "known_error": "Twenty donors' levels were 0.15 eV from measured ones on average, but the seven deeper than 0.1 eV were 0.4 off and the worst 1.4; formation energies were 0.5 eV off for Schottky and Frenkel pairs, nearly all in halides, and a like calculation of neutral oxygen vacancies was 0.8 eV off."}, "notes": ["Charges from +1 to −1 were calculated, in a supercell of 60 atoms whose images lie 10.2 Å apart. There, at one mean-value k-point, away from Γ, VASP relaxed nine defect structures with PBEsol, and then, with r²SCAN, the best at each charge that the defect held. A relaxation stops, often at its first step in the second functional, once it is predicted to gain under 4 meV more in the first or 8 meV in the second, and that gain is counted. One that runs out of steps may have up to 50 meV left. The size correction (after Kumagai and Oba) uses a static permittivity of 9.2 to 15.8 by axis.", "The remaining notes are on the crystal's structure and ground state.", "A real form can lie above another if it is made at high pressure or temperature. DFT can also misrank two forms, as r²SCAN puts rutile above anatase, and hcp Co above bcc.", "The gap in r²SCAN is typically 20 to 30% too narrow, by our tests."], "caution": "Some of these results are doubtful; see the notes after them.", "structure": {"origin_choice": 2, "cell": {"a": 3.833, "c": 5.45}, "sites": [["Y", "2c", 0.25, 0.25, 0.2113], ["O", "2a", 0.75, 0.25, 0], ["F", "2b", 0.75, 0.25, 0.5]], "relaxed_in": "r²SCAN", "starting_structure": "a calculated one from the Materials Project"}, "values": {"host_band_gap_eV": 6.64, "stable_charges": [1, 0, -1], "transition_levels": [{"charges": "+1/0", "above_valence_band_eV": 5.12, "below_conduction_band_eV": 1.51}, {"charges": "0/-1", "above_valence_band_eV": 5.74, "below_conduction_band_eV": 0.89}], "formation_energy_with_fermi_level_at_valence_band_top_eV": {"+1": -3.67, "0": 1.45, "-1": 7.19}, "formation_energy_with_fermi_level_in_mid_gap_eV": -0.35, "growth_for_these_energies": {"favours_the_defect": "most", "chemical_potentials_from_elements_at_0_K_eV": {"Zr": -0.31, "Y": -1.54}, "in_equilibrium_with": ["solid ZrO (structure by analogy)", "solid Y₃O₂F₅ (structure by analogy)", "solid Y₂Zr₄O₁₁ from our own calculations"]}, "unpaired_electrons": {"+1": 0, "0": 1, "-1": 0}, "capture_of_a_carrier": {"charge_before": 0, "captures": "hole", "zero_phonon_line_eV": 5.12, "relaxation_energy_eV": 1.28, "mean_phonon_energy_meV": 64, "huang_rhys_factor": 20.0, "classical_barrier_to_nonradiative_capture_eV": 2.9, "emission_peak_if_radiative_eV": 3.85, "emission_width_at_300_K_eV": 0.73}}, "ground_state": {"method": "r²SCAN", "program": "our DFT code", "energy_above_hull_meV_per_atom": 17, "magnetic_order": "none"}, "notes_on_the_results": {"notes": ["Aligned by the mean electrostatic potential, HSE06's valence-band top lies 0.73 eV below r²SCAN's, and its conduction-band bottom 0.34 eV above r²SCAN's, whose gap is 5.57 eV with the supercell's settings. Unless it is said below, a deep level stays put while those edges move, so its depth changes by that edge's shift.", "At a charge of +1, it has 4 O at 2.07 Å and 4 F at 2.45 to 2.50 Å, where Y had 4 O at 2.24 Å and 4 F at 2.48 Å. At a charge of 0, with one unpaired electron and 77% of the atoms' spin on one Zr, it has 4 O at 2.10 Å and 2 F at 2.67 Å, where Y had 4 O at 2.24 Å and 4 F at 2.48 Å. At a charge of −1, it has 4 O at 2.05 Å, where Y had 4 O at 2.24 Å and 4 F at 2.48 Å, and lies 0.5 Å off the site.", "At a charge of 0 the defect can capture a hole from the valence-band top, which frees 5.12 eV. The atoms then move, by 2.1 amu^½ Å in mass-weighted distance, and give 1.28 eV to phonons, so the emission peaks at 3.85 eV. Of that relaxation, 0.51 eV is the correction for the cell's size, mostly for the ions' polarisation beyond it. The motion and its forces are only those within the cell. By the forces that set off that motion, the phonons' mean energy is 64 meV, and so the Huang–Rhys factor is 20. That makes the band 0.67 eV wide at half its height in the cold, and 0.73 eV at 300 K. The two states' parabolas cross 2.9 eV up, which is the classical barrier to capture without light. Any error in HSE06's gap passes into these energies. Stiff modes rule the phonons' mean energy, so the Huang–Rhys factor is a lower bound. The hole is taken from its band's edge, though by this method it first traps itself in this crystal, by 0.90 eV, which would lower the zero-phonon line by as much. In our tests in GaN, this method's emission peaks were 0.15 to 0.9 eV too low.", "At a charge of −1 at least one starting structure didn't settle, or rearranged the whole cell, and is left out. Where Zr has a partly filled d or f shell, its levels are less sure, since r²SCAN misplaces such a shell.", "F₂ and O₂ are taken as no richer than at 1000 K and 1 bar, and all else is at 0 K. With the Fermi level less than 3.67 eV above the valence-band top its energy is below zero, so it would form until it had pushed the Fermi level back.", "Only the nearest neighbours are listed, so longer bonds may be left out. HSE06 often makes so wide a gap too narrow, by a few tenths of an eV or, in the widest, by over 2 eV, so levels may lie further from one edge or both than is given, and one just inside the true gap may be missed. The edges' error also passes into the formation energies of charged states, and of those with a shallow or localised carrier.", "The remaining notes are on the crystal's structure and ground state.", "The crystal lies 17 meV per atom above another structure of this formula, a measured one (COD 2106385) in space group R-3m."]}, "run_times": {"this_property": ["Our DFT code, r²SCAN single point (6 atoms, 108 k-points): 4 s on 4 vCPUs (AMD EPYC).", "Our DFT code, HSE06 single point with band energies (6 atoms, 64 k-points, bands at 4 k-points): 15 s on 16 vCPUs (AMD EPYC).", "Our DFT code, r²SCAN single point with band energies (6 atoms, 216 k-points, bands at 4 k-points): 5 s on 4 vCPUs (AMD EPYC).", "Our DFT code, r²SCAN DFPT Γ-point phonons, permittivity and Born charges with their ground state (6 atoms, 108 k-points, 108-point k-mesh for the density and further k-points of its own for the field's response): 17 s on 4 vCPUs (AMD EPYC).", "pydefect, finite-size charge corrections, 10 runs: 2 to 3 s each on 4 vCPUs, summing to 22 s.", "Its runs, timed or not, include those on the perfect crystal, and any on an element, but not those behind its hull of competing phases."]}}